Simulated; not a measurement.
{"formula": "NiRhPt", "space_group": "Cmcm", "property": "electric field gradients and quadrupole couplings", "method": {"name": "r²SCAN", "program": "our DFT code", "known_error": "These runs use our DFT code's usual PAW data, as the ground state did."}, "notes": ["The gradients are for atoms at rest. Vzz is the tensor's principal value of largest size. A coupling is the size of eQVzz/h, for the isotope's tabulated quadrupole moment Q (Stone, IAEA, INDC(NDS)-0833, 2021).", "Spin–orbit coupling is left out, which can move the gradients at and beside Pt. In our tests it moved some heavy elements' by next to nothing, and Bi's in Bi₂Se₃ by over half.", "We haven't compared a gradient at Pt with measurement, so the known error doesn't cover it.", "The gradients are those of the magnetic state, whose order, uneven filling of the orbitals or slight distortion can give a site a gradient or an asymmetry that the structure's symmetry forbids. Where it makes a site's atoms differ, the largest is given. An NQR line leaves out the hyperfine field of that order, which would split it.", "The remaining notes are on the crystal's structure and ground state.", "The magnetic orders were compared without spin–orbit coupling, which is strong on Rh, and can change which is lowest.", "r²SCAN can give a metal moments that are too large, or that the real one lacks, and can choose the wrong order."], "caution": "Some of these results are doubtful; see the notes after them.", "values": {"sites": {"Ni": {"Vzz_1e21_V_per_m2": -0.39, "asymmetry": 0.97, "isotope": "61Ni", "quadrupole_coupling_size_MHz": 1.53, "highest_NQR_line_MHz": 0.874}, "Rh": {"Vzz_1e21_V_per_m2": -0.29, "asymmetry": 0.79}, "Pt": {"Vzz_1e21_V_per_m2": 0.38, "asymmetry": 0.55, "Vzz_axis": "along b"}}}, "structure": {"cell": {"a": 3.818, "b": 11.048, "c": 3.813}, "sites": [["Ni", "4c", 0, 0.2485, 0.25], ["Rh", "4c", 0, 0.591, 0.25], ["Pt", "4c", 0, 0.9085, 0.25]], "relaxed_in": "r²SCAN", "starting_structure": "a calculated one from the Alexandria database"}, "ground_state": {"method": "r²SCAN", "program": "our DFT code", "energy_above_hull_meV_per_atom": 39, "magnetic_order": "ferromagnetic"}, "notes_on_the_results": {"notes": ["At Pt, a coarser mesh of k-points changes the gradient by 7%.", "By Löwdin's projections in our DFT code, Pt's d orbitals hold 8.96 electrons, and dxy + dx²−y² − (dxz + dyz)/2 − dz² is −0.06, with z along the axis of Vzz. These counts move charge from anions to cations, so they compare only between sites with like neighbours, and to about 0.03 electron. A positive imbalance makes Vzz more positive, but uneven p orbitals, which aren't counted, often outweigh it.", "The gradient at Pt is what is left of large parts that cancel.", "The gradient at Ni is less sure than the known error says. In our repeats of gradients over 0.3 × 10²¹ V/m² that passed our other checks, our DFT code's and VASP's sizes differed by over a quarter at 17 of 48 sites of Ni, against 4% of the sites of most other elements.", "At Ni and Rh, a coarser mesh of k-points may change the gradient by up to a quarter, or by 0.04 × 10²¹ V/m² where it is small.", "Where the asymmetry is near 1, Vzz's sign and axis say little."]}, "run_times": {"this_property": ["Our DFT code, r²SCAN single point with electric field gradients (6 atoms, 4,992 k-points, spin-polarised): 1.7 min on 16 vCPUs (Intel Xeon).", "Our DFT code, r²SCAN single point with electric field gradients on a coarser k-mesh as a check (6 atoms, 2,304 k-points, spin-polarised): 3.7 min on 4 vCPUs (Intel Xeon).", "Our DFT code, r²SCAN single point (6 atoms, 1,280 k-points, spin-polarised): 57 s on 16 vCPUs (Intel Xeon).", "Together these used 57 vCPU-minutes."]}}